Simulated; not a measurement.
{"formula": "Cs2CrCl5", "space_group": "P4/mmm", "property": "magnetic ordering temperature, exchange couplings and magnons", "method": {"name": "r²SCAN+U+rVV10 (U = 1 eV on Cr) fit to collinear orders' energies, with a classical Monte Carlo", "program": "The DFT code and UppASD 6.0.2", "known_error": "On oxides and fluorides with a U it was mostly too low, and came within a quarter of the measured ordering temperature for 7 of 9 in our first test but only 1 of 11 in a second, where it gave 0.1 to 2 times the measured one, and it was far too high for a ferromagnetic iodide."}, "notes": ["The couplings are from the energies of collinear orders, with the relaxed crystal held. 12 runs were made, in cells of up to 32 atoms. The k-meshes have 12 to 36 points.", "The magnons are from linear spin-wave theory without anisotropy.", "The Curie–Weiss temperature is much rougher than an ordering temperature, and can have the wrong sign where couplings compete.", "A coupling's neighbours are the number of such pairs that an atom of its first site has, on average.", "With the same couplings, quantum spins S would have mean-field and Curie–Weiss temperatures (S + 1)/S times as large as these classical ones.", "With a U the couplings and magnons may still be too strong. Classical spins order too low, which can hide that in the temperature.", "The remaining notes are on the crystal's structure and ground state.", "In our tests on five chlorides and bromides, the gap in r²SCAN with a U was up to 1.5 eV too narrow.", "r²SCAN+U+rVV10 can choose the wrong magnetic order, or give one to a crystal that really has none."], "values": {"neel_temperature_K": 12, "mean_field_temperature_K": 49, "curie_weiss_temperature_K": -49, "model_keeps_the_order": true, "magnon_bandwidth_meV": 8.4, "fastest_magnon_speed_km_per_s": 6.0, "slowest_magnon_speed_km_per_s": 1.2, "mean_spins_with_what_they_induce_μB": {"Cr": 3.0}, "chief_couplings": [{"pair": "Cr–Cr", "distance_Å": 4.84, "neighbours": 2, "spins": "opposed", "J_meV": -6.06}, {"pair": "Cr–Cr", "distance_Å": 7.29, "neighbours": 4, "spins": "opposed", "J_meV": -0.11}]}, "structure": {"cell": {"a": 7.289, "c": 4.843}, "sites": [["Cs", "2e", 0, 0.5, 0.5], ["Cr", "1a", 0, 0, 0], ["Cl", "1b", 0, 0, 0.5], ["Cl", "4j", 0.2277, 0.2277, 0]], "relaxed_in": "r²SCAN+U+rVV10 (U = 1 eV on Cr)", "starting_structure": "a calculated one from the Alexandria database"}, "ground_state": {"method": "r²SCAN+U+rVV10", "program": "dft", "energy_above_hull_meV_per_atom": 40, "magnetic_order": "antiferromagnetic"}, "notes_on_the_results": {"notes": ["They are fitted to E = −Σ J e·e over pairs of unit vectors, so a positive J favours parallel spins. There are 3 couplings, out to 8.8 Å, which take in those of longer bonds. Of the couplings, 1 is too small to tell from none, and taken as none. The fit misses the energies by 0.03 meV per spin, where those energies span 13 meV per spin.", "All of one atom's couplings add up to: Cr +12.5 meV. In such a sum each counts as positive where it favours this order. In the model, parallel spins lie 13 meV per spin above this order, with the structure held.", "In the model this order is stable against every small turn, so no spiral, canting or other order lies lower."]}, "run_times": {"this_property": ["r²SCAN+U+rVV10 single point, 8 runs (16 atoms, spin-polarised): from 20 s (3×3×3 k-mesh) to 27 s (24 k-points) on 4 vCPUs (Intel Xeon), summing to 3.1 min.", "r²SCAN+U+rVV10 single point, 4 runs (32 atoms, spin-polarised): from 13 s (12 k-points) to 31 s (15 k-points) on 16 vCPUs (Intel Xeon), summing to 83 s.", "UppASD, classical Heisenberg Monte Carlo temperature scan with the model's ground state and spin waves (2 spins and 6 couplings per cell, supercells of some thousands of spins): 19 s on 16 vCPUs (AMD EPYC).", "Together these used 40 vCPU-minutes."]}}